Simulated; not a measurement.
{"formula": "Mg8Rh4B", "space_group": "Fd-3m", "property": "vacancy", "of": {"defect": "B vacancy", "charge": 0}, "method": {"name": "r²SCAN supercell, relaxed in a fixed cell", "program": "dft", "known_error": "In 25 pure metals the vacancy's energy was 0.3 eV from the measured one on average and up to 1.1 eV off; no alloy or metallic compound was checked, and of magnetic compounds only two oxides, whose O vacancies were 0.3 and 0.9 eV too high."}, "notes": ["It is in a supercell of 104 atoms that repeats every 12.1 Å.", "In the compound the chemical potential of B is at most its element's, and wherever it is lower, the vacancy costs less by as much."], "structure": {"origin_choice": 2, "cell": {"a": 12.148}, "sites": [["Mg", "16c", 0, 0, 0], ["Mg", "48f", 0.4241, 0.125, 0.125], ["Rh", "32e", 0.2205, 0.2205, 0.2205], ["B", "8a", 0.125, 0.125, 0.125]], "relaxed_in": "r²SCAN", "starting_structure": "a calculated one from the Materials Project"}, "values": {"formation_energy_with_its_atom_put_in_its_element_eV": 1.09, "the_same_with_no_atom_moved_eV": 1.4, "element_as": "α-rhombohedral B (space group R-3m)", "change_of_net_moment_muB": 0.0}, "ground_state": {"method": "r²SCAN", "program": "dft", "energy_above_hull_meV_per_atom": 0, "magnetic_order": "none"}, "notes_on_the_results": {"notes": ["Relaxing moves the nearest atoms: 4 Rh by 0.18 Å inwards.", "A learned potential (PET-OMat) gave DFT its first guess, and found no other low minimum by pushing the atoms around this vacancy."]}, "run_times": {"this_property": ["The learned potential PET-OMat, relaxations of a supercell with a vacancy (103 atoms, 1 defect position): 34 s on 16 vCPUs (AMD EPYC).", "r²SCAN relaxation in a fixed cell, 2 runs (3×3×3 k-mesh, 4 steps): 52 s (104 atoms) and 63 s (103 atoms) on 16 vCPUs (AMD EPYC).", "r²SCAN single point, 5 runs: from 13 s (26 atoms, 500 k-points) to 3.0 min (103 atoms, 5×5×5 k-mesh) on 16 vCPUs (AMD EPYC), summing to 7.0 min.", "r²SCAN single point (26 atoms, 108 k-points): 19 s on 4 vCPUs (AMD EPYC).", "Together these used 2.6 vCPU-hours.", "Its runs, timed or not, include those on the perfect crystal, but not any shared ones behind its element's energy."]}}